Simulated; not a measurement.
{"formula": "Au8In2Si", "space_group": "Cm", "property": "band gap", "method": {"name": "HSE06, without phonons or spin–orbit coupling", "program": "dft", "known_error": "In our tests HSE06 closed several narrow gaps, of up to 0.3 eV, and an optical one of 0.75 eV. A zero can also be false where the real crystal has a lower symmetry."}, "values": {"band_gap_eV": 0.0, "band_gap_with_spin_orbit_eV": null}, "structure": {"cell": {"a": 5.699, "b": 15.776, "c": 5.322, "beta": 118.91}, "sites": [["Au", "2a", 0, 0, 0], ["Au", "2a", 0.5011, 0, 0.5047], ["Au", "4b", 0.0979, 0.2667, 0.765], ["Au", "4b", 0.2267, 0.3578, 0.3721], ["Au", "4b", 0.2825, 0.0967, 0.7871], ["In", "4b", 0.1393, 0.1705, 0.226], ["Si", "2a", 0.6499, 0, 0.1244]], "relaxed_in": "r²SCAN", "starting_structure": "a calculated one from the Alexandria database"}, "ground_state": {"method": "r²SCAN", "program": "dft", "energy_above_hull_meV_per_atom": 44, "band_gap_eV": 0.0, "band_gap_with_spin_orbit_eV": 0.0, "magnetic_order": "none"}, "notes_on_the_results": {"notes": ["HSE06 with spin–orbit coupling wasn't run, since so plain a metal would have no gap with it either."]}, "run_times": {"this_property": ["HSE06 single point with band energies (11 atoms, 75 k-points, bands at 14 k-points): 32 s on 16 vCPUs (AMD EPYC)."]}}